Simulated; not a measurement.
{"formula": "Y12Ni6Si", "space_group": "Im-3", "property": "relaxed structure and formation energy", "method": {"name": "r²SCAN", "program": "dft", "known_error": "On alloys and other crystals with few anions or none in our tests, it missed measured formation enthalpies by 0.05 eV per atom and volumes by 1.5% on average. Its competing phases and elements may have used any of our builds. Put on one zero, their energies agreed within 0.13 meV per atom in nine of ten, but about one magnetic run in fifty ended in another state."}, "notes": ["A learned potential took the relaxation's first steps, and DFT finished it. No distortion of lower symmetry was looked for, except any that an order of spins or orbitals brings, so the crystal may be unstable against one.", "The hull is built from a list of measured and predicted phases of these elements, in the same method. Most of those were relaxed by a learned potential and then loosely by DFT, which in a few left the potential's cell as it was.", "In our tests the cohesive energies of 22 transition metals missed by 0.4 eV per atom on average, and a compound carries its elements' errors in proportion.", "The states at the Fermi level are averaged over about 0.1 eV.", "The formation energy is relative to hcp Y (ferromagnetic in r²SCAN, unlike the real metal; the moments lower that metal by about 40 meV per Y atom), ferromagnetic fcc Ni and diamond Si.", "Our list of phases has no other structure of this formula, so none was compared."], "caution": "Some of these results are doubtful; see the notes after them.", "values": {"formation_energy_eV_per_atom": -0.326, "energy_above_hull_meV_per_atom": 29, "cohesive_energy_eV_per_atom": 4.64, "band_gap_eV": 0.0, "states_at_fermi_level_per_eV_per_atom": 0.9, "unenhanced_sommerfeld_coefficient_mJ_per_K2_per_mol_of_atoms": 2.12, "density_g_per_cm3": 5.34, "volume_Å3_per_atom": 23.68, "magnetic_order": "ferromagnetic", "kind_of_order_is_decided_in_this_method": false, "net_moment_μB_per_formula_unit": 1.45, "dimensions_of_bonding": 3, "is_polar": false, "nearest_neighbours_Å": {"Ni–Ni": 2.36, "Y–Ni": 2.65, "Y–Si": 3.43}, "neighbours": {"Y": "3 Ni (1 at 2.65 and 2 at 2.89 Å), 1 Si at 3.43 Å and 9 Y (4 at 3.57, 4 at 3.60 and 1 at 3.63 Å) [1 more Ni at 3.48 Å]", "Ni": "1 Ni at 2.36 Å and 6 Y (2 at 2.65 and 4 at 2.89 Å)", "Si": "12 Y at 3.43 Å [icosahedron]"}, "lowest_mixture_of_other_formulas": [{"formula": "Y3Ni", "space_group": "Pnma", "share_of_atoms": 0.456, "formation_energy_eV_per_atom": -0.206, "structure_is_from": "the Materials Project"}, {"formula": "YNi", "space_group": "Pnma", "share_of_atoms": 0.404, "formation_energy_eV_per_atom": -0.374, "structure_is_from": "the Materials Project"}, {"formula": "Y5Si3", "space_group": "P6_3/mcm", "share_of_atoms": 0.14, "formation_energy_eV_per_atom": -0.784, "structure_is_from": "the Materials Project"}], "energy_above_that_mixture_meV_per_atom": 29}, "structure": {"cell": {"a": 9.655}, "sites": [["Y", "24g", 0, 0.1879, 0.3017], ["Ni", "12e", 0.122, 0, 0.5], ["Si", "2a", 0, 0, 0]], "relaxed_in": "r²SCAN", "before_relaxation": {"source": "a guess, made by putting other elements into another crystal's structure, and relaxing or resizing it with learned potentials", "space_group": "Im-3", "cell": {"a": 9.648}, "sites": [["Y", "24g", 0, 0.1872, 0.3015], ["Ni", "12e", 0.122, 0, 0.5], ["Si", "2a", 0, 0, 0]]}}, "notes_on_the_results": {"notes": ["The relaxed crystal is itself among the listed phases, one built by analogy with a form of Y₁₂Ni₆Pb.", "The magnetic order is undecided, since the lowest states are too close to rank with confidence. DFT often gives a metal weak moments that the real one lacks, so this one's may not be real."]}, "run_times": {"relaxation_and_ground_state": ["The learned potential PET-OMat, first guess at the structure, which DFT may not use (19 atoms): 12 s on 4 vCPUs (AMD EPYC).", "r²SCAN single point, 3 runs (19 atoms): from 20 s (5×5×5 k-mesh, light settings) to 41 s (6×6×6 k-mesh) on 4 vCPUs (Intel Xeon), summing to 97 s.", "r²SCAN single point, 9 runs (spin-polarised): from 12 s to 2.4 min (both of those: 19 atoms, 5×5×5 k-mesh, light settings) on 16 vCPUs (Intel Xeon), summing to 6.7 min.", "r²SCAN relaxation (19 atoms, 5×5×5 k-mesh, spin-polarised, 5 steps): 35 s on 16 vCPUs (Intel Xeon).", "r²SCAN single point with band energies (19 atoms, 6×6×6 k-mesh, bands at 35 k-points, spin-polarised): 65 s on 16 vCPUs (Intel Xeon).", "Together these used 2.4 vCPU-hours."]}}